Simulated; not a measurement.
{"formula": "Sr2SiO4", "space_group": "P2_1/c", "property": "refractive index and optical absorption", "method": {"name": "r²SCAN by independent particles, moved to HSE06's gap, without excitons, local fields, phonons or spin–orbit coupling", "program": "dft", "known_error": "In our tests on 54 crystals with direct gaps over 1.2 eV, it missed the refractive index measured below the gap by 3% on average, while Abbe numbers were about a quarter too high, and absorption near the edge was often only half the measured."}, "notes": ["The onsets share the error of HSE06's gap. In our tests on 19 crystals other than halides to which it gave over 6 eV, HSE06 missed the measured gap, mostly an edge of absorption, by 0.65 eV on average, and was usually too narrow.", "The remaining notes are on the crystal's structure and ground state.", "The gap in r²SCAN is typically 20 to 30% too narrow, by our tests."], "structure": {"cell": {"a": 5.673, "b": 7.089, "c": 11.01, "beta": 117.85}, "sites": [["Sr", "4e", 0.0296, 0.0003, 0.3026], ["Sr", "4e", 0.3135, 0.1579, 0.0767], ["Si", "4e", 0.3395, 0.7212, 0.0813], ["O", "4e", 0.155, 0.6774, 0.6412], ["O", "4e", 0.2429, 0.6816, 0.4292], ["O", "4e", 0.2909, 0.0042, 0.5698], ["O", "4e", 0.3459, 0.2308, 0.8221]], "relaxed_in": "r²SCAN", "starting_structure": "a calculated one from the Materials Project"}, "values": {"refractive_index_at_long_wavelengths": 1.73, "electronic_permittivity": 2.98, "refractive_index_at_589_nm": 1.74, "refractive_index_at_589_nm_by_polarisation": {"at 13° from c": 1.73, "at 40° from a": 1.74, "along b": 1.76}, "birefringence_at_long_wavelengths": 0.022, "birefringence_at_589_nm": 0.023, "abbe_number": 61, "onset_of_direct_absorption_at_1_per_μm_eV": 6.96, "onset_above_band_gap_eV": 0.62, "onset_of_direct_absorption_at_10_per_μm_eV": 7.58, "direct_absorption_at_589_nm_per_μm": 0, "efficiency_of_an_ideal_solar_cell_0.5_μm_thick_by_direct_absorption_percent": 0.0}, "measured": ["Measured: refractive index 1.732 (at 589 nm, middle principal value, immersion).", "Measured: refractive index 1.727 (at 656 nm, middle principal value, dispersion immersion method).", "Measured: refractive index 1.752 (at 656 nm, greatest principal value, dispersion immersion method).", "Measured: refractive index 1.758 (monoclinic, at 589 nm, greatest principal value).", "Measured: refractive index 1.728 (monoclinic, at 589 nm, least principal value)."], "ground_state": {"method": "r²SCAN", "program": "dft", "energy_above_hull_meV_per_atom": 0, "magnetic_order": "none"}, "notes_on_the_results": {"notes": ["Every transition is moved up by 0.94 eV, which makes the least direct gap 6.37 eV, as in HSE06. The band gap in HSE06 is 6.34 eV, and without phonons nothing is absorbed between the two.", "The transition across r²SCAN's least direct gap, at Γ, is forbidden or nearly so: its Kane energy 2|p|²/m is under 0.01 eV. The first transition at that point whose mean Kane energy is 1 eV or more lies 0.77 eV higher.", "Direct absorption that is under 1 per μm, but can still matter in a thick piece, begins at the least direct gap of 6.37 eV.", "Some polarisation reaches 1 per μm at 6.54 eV, and at 7.29 eV all of them do, a spread of 0.76 eV.", "Up to 13 eV, the mean ε₂, smoothed, has a peak of 4.4 at 9.8 eV."]}, "run_times": {"this_property": ["HSE06 single point (28 atoms, 18 k-points): 53 s on 16 vCPUs (Intel Xeon).", "r²SCAN single point with independent-particle optics, 2 runs (28 atoms, 40 k-points): 25 s (1 k-point for the optics, 93 empty bands) and 9.5 min (124 empty bands) on 4 vCPUs (AMD EPYC).", "Together these used 54 vCPU-minutes."]}}